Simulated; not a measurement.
{"formula": "Ni2VO3(PO4)", "space_group": "Cm", "property": "phonon spectrum", "method": {"name": "harmonic phonons by finite displacements in r²SCAN+U", "program": "The DFT code for the forces and phonopy 4.13 for the interpolation, with our own scripts for the force constants and sums", "known_error": "In our tests of r²SCAN on magnetic insulators, mostly with a U, the highest optical frequency at Γ, without any longitudinal shift, was typically 1% from the measured one and at worst 35% (17 crystals), and the entropy, which lacks the spins' part, up to 22% too low (4)."}, "notes": ["The force constants are from frozen waves at 6 distinct wavevectors, on a superlattice that is at least 9 Å across.", "The LO–TO splitting is from Born charges and ε∞ found by perturbation theory with PBEsol+U, on the crystal as relaxed in PBEsol+U, with a U of 6.2 eV on Ni and 2.4 eV on V, so the longitudinal modes and the highest frequency are less sure than the rest.", "The optical frequencies at Γ are without the shift of the longitudinal modes.", "The sums over the modes are given whether or not the crystal survives to each temperature, and leave out anharmonicity, thermal expansion and the spins' part.", "An instability between the calculated wavevectors could be missed, as could a weak one to a uniform strain.", "The Debye temperature is that of a Debye spectrum with the same mean frequency, and can lie far from the usual one, which rests on the sound waves.", "The dispersion's lines are in the reciprocal axes of the conventional cell, and run from Γ up to the wave that doubles the primitive cell. A point with * is interpolated, which is least sure for the lowest branches, and can make a real mode imaginary. At ζ = 0 the longitudinal modes have their shift for that direction. On a superlattice under 10 Å across, a low mode with * can be off by half or more, as one was in our test of HfVGe. Here the interpolation may well make the lowest modes too soft.", "Wavevectors q are in the reciprocal axes of the conventional cell. After ≡ comes the shortest equivalent one.", "The remaining notes are on the crystal's structure and ground state.", "In our tests on oxides of divalent Mn or Ni, the gap in r²SCAN with a U was mostly too narrow, by up to 1.8 eV.", "r²SCAN+U can choose the wrong magnetic order, or give one to a crystal that really has none."], "caution": "Some of these results are doubtful; see the notes after them.", "structure": {"cell": {"a": 6.29, "b": 8.38, "c": 4.728, "beta": 102.01}, "sites": [["Ni", "4b", 0, 0.1858, 0], ["V", "2a", 0.2584, 0, 0.5961], ["P", "2a", 0.7313, 0, 0.4045], ["O", "2a", 0.1291, 0, 0.2392], ["O", "2a", 0.5309, 0, 0.5425], ["O", "2a", 0.9213, 0, 0.6756], ["O", "4b", 0.2335, 0.3485, 0.2237], ["O", "4b", 0.2624, 0.1729, 0.7867]], "relaxed_in": "r²SCAN+U (U = 2.4 eV on Ni and 1 eV on V)", "starting_structure": "a calculated one from the Open Quantum Materials Database"}, "values": {"has_imaginary_modes": false, "highest_frequency_cm-1": 1175, "optical_frequencies_at_gamma_cm-1": [131, 152, 170, 171, 184, 190, 216, 217, 239, 268, 292, 319, 341, 344, 375, 388, 410, 431, 447, 494, 538, 551, 652, 810, 811, 819, 940, 1004, 1047, 1081], "highest_longitudinal_frequency_at_gamma_cm-1": 1175, "frequencies_at_zone_boundary_cm-1": {"q = (1, 0, 1/2) ≡ (0, 1, 1/2)": [76, 107, 136, 137, 147, 165, 171, 173, 197, 212, 219, 227, 269, 295, 320, 331, 343, 381, 386, 425, 440, 444, 472, 546, 550, 663, 816, 837, 857, 940, 1012, 1076, 1090], "q = (1/2, 1/2, 1/2)": [90, 120, 128, 136, 149, 154, 177, 188, 204, 225, 228, 246, 262, 288, 296, 326, 375, 377, 402, 417, 427, 464, 491, 545, 553, 652, 802, 832, 861, 961, 1030, 1064, 1106], "q = (1/2, 1/2, 0)": [91, 100, 119, 137, 144, 155, 168, 177, 203, 221, 236, 244, 258, 275, 325, 334, 365, 392, 400, 413, 444, 469, 481, 541, 560, 650, 810, 812, 872, 962, 1008, 1065, 1137], "q = (0, 0, 1/2)": [111, 113, 120, 138, 158, 179, 181, 185, 195, 233, 240, 244, 247, 275, 295, 325, 339, 363, 415, 420, 447, 453, 471, 543, 551, 657, 820, 826, 870, 936, 1041, 1043, 1120], "q = (1, 0, 0) ≡ (0, 1, 0)": [118, 119, 134, 142, 151, 165, 175, 204, 204, 215, 226, 243, 269, 274, 309, 327, 341, 372, 407, 418, 430, 450, 467, 542, 555, 659, 813, 839, 851, 939, 1009, 1090, 1093]}, "dispersion_cm-1": {"(ζ, 0, 0)": {"ζ = 0": [0, 0, 0, 131, 152, 170, 173, 184, 190, 217, 221, 242, 268, 297, 324, 341, 375, 375, 410, 431, 437, 481, 494, 544, 551, 656, 811, 819, 843, 972, 1012, 1047, 1152], "ζ = 1/2*": [90, 105, 119, 137, 139, 153, 172, 187, 191, 220, 224, 239, 265, 281, 331, 334, 369, 386, 397, 417, 443, 474, 481, 544, 556, 656, 805, 835, 846, 964, 1008, 1070, 1138], "ζ = 1": [118, 119, 134, 142, 151, 165, 175, 204, 204, 215, 226, 243, 269, 274, 309, 327, 341, 372, 407, 418, 430, 450, 467, 542, 555, 659, 813, 839, 851, 939, 1009, 1090, 1093]}, "(0, ζ, 0)": {"ζ = 0": [0, 0, 0, 140, 158, 171, 175, 184, 191, 216, 218, 239, 292, 296, 319, 342, 344, 376, 388, 410, 434, 447, 494, 538, 560, 652, 810, 811, 901, 940, 1004, 1081, 1103], "ζ = 1/2*": [58, 84, 112, 142, 156, 167, 177, 185, 198, 215, 234, 241, 270, 288, 318, 333, 342, 378, 392, 409, 431, 451, 482, 540, 558, 656, 812, 820, 880, 940, 1006, 1085, 1098], "ζ = 1": [118, 119, 134, 142, 151, 165, 175, 204, 204, 215, 226, 243, 269, 274, 309, 327, 341, 372, 407, 418, 430, 450, 467, 542, 555, 659, 813, 839, 851, 939, 1009, 1090, 1093]}, "(0, 0, ζ)": {"ζ = 0": [0, 0, 0, 131, 152, 170, 171, 189, 190, 217, 219, 268, 275, 305, 322, 341, 349, 375, 388, 411, 431, 447, 494, 540, 551, 653, 811, 819, 892, 947, 1032, 1047, 1116], "ζ = 1/4*": [69, 72, 119, 128, 151, 164, 172, 188, 192, 223, 231, 252, 262, 296, 321, 325, 345, 374, 393, 418, 443, 447, 484, 545, 548, 655, 818, 819, 881, 942, 1037, 1045, 1118], "ζ = 1/2": [111, 113, 120, 138, 158, 179, 181, 185, 195, 233, 240, 244, 247, 275, 295, 325, 339, 363, 415, 420, 447, 453, 471, 543, 551, 657, 820, 826, 870, 936, 1041, 1043, 1120]}}, "density_of_states": {"bin_width_cm-1": 100, "percent_of_modes": [4, 22, 16, 14, 13, 6, 3, 0, 9, 3, 7, 2]}, "mean_frequency_cm-1": 440, "mean_frequency_by_element_cm-1": {"Ni": 193, "V": 410, "P": 635, "O": 488}, "debye_temperature_of_the_mean_frequency_K": 845, "widest_gap_cm-1": 132, "branch_groups": [{"branches": 23, "range_cm-1": [0, 494], "kinetic_energy_percent": {"O": 60, "Ni": 26}}, {"branches": 2, "range_cm-1": [538, 561], "kinetic_energy_percent": {"O": 75, "P": 23}}, {"branches": 1, "range_cm-1": [648, 663], "kinetic_energy_percent": {"O": 53, "P": 37}}, {"branches": 3, "range_cm-1": [795, 901], "kinetic_energy_percent": {"O": 76, "V": 21}}, {"branches": 1, "range_cm-1": [936, 973], "kinetic_energy_percent": {"O": 77, "P": 22}}, {"branches": 3, "range_cm-1": [1004, 1175], "kinetic_energy_percent": {"O": 71, "P": 28}}], "zero_point_energy_meV_per_atom": 81.9, "vibrational_free_energy_meV_per_atom": {"50 K": 82, "100 K": 81, "200 K": 73, "298 K": 58, "600 K": -19, "1000 K": -175}, "vibrational_entropy_J_per_K_mol_atoms": {"50 K": 0.9, "100 K": 4.0, "200 K": 11.1, "298 K": 17.3, "600 K": 31.3, "1000 K": 43.0}, "isochoric_heat_capacity_J_per_K_mol_atoms": {"50 K": 2.3, "100 K": 7.1, "200 K": 13.6, "298 K": 17.3, "600 K": 22.1, "1000 K": 23.8}, "isochoric_specific_heat_at_298_K_J_per_g_K": 0.613, "mean_on_site_force_constant_N_per_m": {"Ni": 155, "V": 721, "P": 957, "O": 307}, "rms_displacement_along_one_axis_at_298_K_Å": null, "rms_displacement_along_one_axis_at_0_K_Å": null, "rms_displacement_by_axis_at_298_K_Å": null}, "ground_state": {"method": "r²SCAN+U", "program": "dft", "energy_above_hull_meV_per_atom": 20, "magnetic_order": "antiferromagnetic"}, "notes_on_the_results": {"notes": ["No mode is imaginary at the wavevectors that were calculated. Between them the interpolation dips to 6i cm⁻¹ in a few modes, which is probably its own error.", "The zone's boundary is listed only where a wave doubles the cell. The softest mode there has 58% of its kinetic energy on O and 31% on Ni. O moves furthest.", "The displacements are unsettled and may be far off, and the sums at 50 to 200 K are less sure than the rest, since they rest on the longest waves, which the interpolation makes too soft.", "The forces are those of its calculated antiferromagnetic order at 0 K."]}, "run_times": {"this_property": ["r²SCAN+U single point, 162 runs (spin-polarised): from 17 s (22 atoms, 96 k-points) to 51 s (44 atoms, 48 k-points) on 16 vCPUs (AMD EPYC), summing to 1.7 h.", "PBEsol+U single point (22 atoms, 40 k-points, spin-polarised): 21 s on 4 vCPUs (AMD EPYC).", "PBEsol+U single point (22 atoms, 144 k-points, spin-polarised): 18 s on 16 vCPUs (AMD EPYC).", "PBEsol+U relaxation (22 atoms, 40 k-points, spin-polarised, 6 steps): 17 s on 16 vCPUs (AMD EPYC).", "PBEsol+U single point with band energies, 3 runs (22 atoms, 144 k-points, spin-polarised): from 20 s (bands at 20 k-points) to 39 s (bands at 110 k-points) on 16 vCPUs (AMD EPYC), summing to 86 s.", "PBEsol+U DFPT permittivity and Born charges with their ground state (22 atoms, 60 k-points, further k-points of its own for the field's response, spin-polarised): 45 s on 16 vCPUs (AMD EPYC).", "phonopy, phonon spectrum and thermal properties from given force constants (11 atoms): 5 s on 4 vCPUs (AMD EPYC).", "phonopy, phonon density of states from given force constants (11 atoms): 2 s on 4 vCPUs (AMD EPYC).", "phonopy, phonon dispersion from given force constants (11 atoms): 1 s on 4 vCPUs (AMD EPYC).", "Together these used 28 vCPU-hours."]}}